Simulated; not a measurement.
{"formula": "Sb2S3", "space_group": "Pnma", "property": "a dopant's or impurity's charge states, levels and formation energy", "of": {"defect": "In on Sb's site", "site": ["Sb", "4c", 0.3524, 0.25, 0.9652]}, "series": ["Guests on Sb's site in Sb2S3 (Pnma)", "In on Sb's site in different crystals"], "results": {"r²SCAN+rVV10": {"method": {"name": "r²SCAN+rVV10 supercell at one k-point, searched from several starting structures in PBEsol, corrected for its size, and set against HSE06's band edges, with the energies of the states that are stable or nearly so from a larger supercell of 120 atoms at four k-points", "program": "VASP 6.6.1 for the supercells and the alignment of the band edges, and our DFT code for the host's permittivities, gap in HSE06 and competing phases, with our own scripts for the search, the relaxations and the size correction", "known_error": "As it's run here, against 16 measured levels of s and p elements on a site (12 in Si or Ge), this method was 0.09 eV off on average, or 7% of the gap (34% at worst), where guessing mid-gap is 31% off. That passed our mark. It gave no value for 2 more. The tests of the method as it's run here weren't blind: the calculation, and our rules for which values count, were refined after results on those cases had been seen, though nothing was fitted to them. Formation energies were checked only for 8 interstitial 3d metals in Si, and were 0.43 eV (16%) from measured ones on average, and mostly too low.", "formation_energies": "They are VASP's, all lowered by 0.03 eV, which is our DFT code's difference from it on single points at a charge of 0, each with its own elements. That is because VASP's PAW files here are lighter."}, "values": {"host_band_gap_in_HSE06_eV": 1.83, "stable_charges": [0, -2], "further_charges_may_be_stable": true, "transition_levels": [{"charges": "0/-2", "above_valence_band_eV": 1.46}], "formation_energy_with_fermi_level_at_valence_band_top_eV": {"0": 0.61, "-1": 2.15, "-2": 3.52}, "formation_energy_with_fermi_level_in_mid_gap_eV": 0.61, "growth_for_these_energies": {"favours_the_defect": "most", "chemical_potentials_from_elements_at_0_K_eV": {"In": -1.19, "Sb": 0.0}, "in_equilibrium_with": ["solid InSbS₃ from the Materials Project"]}, "capture_of_a_carrier": {"check_of_the_relaxation_energy": {"method": "r²SCAN+rVV10 in VASP, on its own structures, corrected for each cell's size", "in_the_first_supercell_at_one_k_point_eV": 0.41, "in_120_atoms_with_four_k_points_eV": 0.43}, "charge_before": -2, "captures": "hole", "zero_phonon_line_eV": 1.37, "relaxation_energy_eV": 0.41, "mean_phonon_energy_meV": 20, "huang_rhys_factor": 20.5, "classical_barrier_to_nonradiative_capture_eV": 0.57, "emission_peak_if_radiative_eV": 0.96, "emission_width_at_300_K_eV": 0.35}}, "bader_charges": {"method": "Bader's partition of r²SCAN+rVV10's density in our DFT code, on VASP's structures and spins, in units of e. They are usually much smaller than formal charges.", "by_the_cell's_charge": {"0": {"guest": 1.39, "atom_that_it_replaces": 1.29, "nearest_neighbours": [{"element": "S", "count": 5, "mean_charge": -0.87, "in_the_perfect_crystal": -0.86}]}, "−2": {"guest": 0.8, "atom_that_it_replaces": 1.29, "nearest_neighbours": [{"element": "S", "count": 7, "mean_charge": -0.9, "in_the_perfect_crystal": -0.86}]}}}, "second_code": {"method": "Our DFT code repeated the stable states in r²SCAN+rVV10 as single points on VASP's structures and spins, with its own PAW files and its own energies of the elements. It then searched each for a lower electronic state, with the spin free and the atoms held. The structures, the band edges, any change in a larger supercell and any hydrogen-like estimate are taken from the first calculation, so those aren't checked.", "levels_above_valence_band": {"(0/−2)": {"VASP_eV": 1.46, "dft_eV": 1.47, "difference_as_percent_of_the_gap": 0.7}}, "formation_energy_from_the_elements_in_mid_gap": {"VASP_eV": -0.56, "dft_eV": -0.58, "difference_as_percent": -4.7}, "search_by_charge": {"0": "It found no state more than 0.05 eV lower.", "−2": "It found no state more than 0.05 eV lower."}}, "g0w0": {"method": "Our DFT code ran G₀W₀ from r²SCAN, without spin–orbit coupling, on the host's own cell, with a k-mesh of 4×2×2, and on the defect's closed shells, with the supercell's 60 sites and one k-point. A closed shell's quasiparticle gives the level with the atoms held, and our own code corrects that for the cell's size, taking its charge as a point. VASP's energy of the relaxation that follows is added where an electron leaves, and subtracted where one arrives. A level that takes several electrons at once is the mean of its steps. These levels weren't converged in the cell's size or checked against measurements, and a d or f level can depend strongly on the functional from which G₀W₀ starts.", "host's_gap_eV": 1.91, "levels": {"(0/−2)": {"r²SCAN+rVV10's_level_as_percent_of_HSE06's_gap": 80, "no_value_in_G₀W₀": "Some of the charge went to a band."}}}}, "HSE06": {"method": {"name": "HSE06 supercell at one k-point, with the atoms relaxed from where r²SCAN+rVV10 left them after a search in PBEsol, and corrected for its size, with r²SCAN+rVV10's changes of energy in a larger supercell of 120 atoms at four k-points", "program": "Our DFT code, after the semilocal runs in VASP 6.6.1, with our own scripts for the search, the relaxations and the size correction", "known_error": "As it's run here, against 18 measured levels of s and p elements on a site (13 in Si or Ge), this method was 0.08 eV off on average, or 9% of the gap (36% at worst), and mostly too high, where guessing mid-gap is 32% off. That passed our mark. The tests of the method as it's run here weren't blind: the calculation, and our rules for which values count, were refined after results on those cases had been seen, though nothing was fitted to them."}, "values": {"host_band_gap_eV": 1.84, "stable_charges": [0, -2], "further_charges_may_be_stable": true, "transition_levels": [{"charges": "0/-2", "above_valence_band_eV": 1.48, "below_conduction_band_eV": 0.35}]}}, "DD-RSH-CAM": {"method": {"name": "DD-RSH-CAM supercell at one k-point, with the atoms relaxed from where r²SCAN+rVV10 left them after a search in PBEsol, and corrected for its size, with r²SCAN+rVV10's changes of energy in a larger supercell of 120 atoms at four k-points", "program": "Our DFT code, after the semilocal runs in VASP 6.6.1, with our own scripts for the search, the relaxations and the size correction", "known_error": "As it's run here, against 16 measured levels of s and p elements on a site (13 in Si or Ge), this method was 0.10 eV off on average, or 10% of the gap (42% at worst), and mostly too high, where guessing mid-gap is 31% off. That passed our mark. It gave no value for 2 more. The tests of the method as it's run here weren't blind: the calculation, and our rules for which values count, were refined after results on those cases had been seen, though nothing was fitted to them."}, "values": {"host_band_gap_eV": 1.81, "stable_charges": [0, -2], "further_charges_may_be_stable": true, "transition_levels": [{"charges": "0/-2", "above_valence_band_eV": 1.47, "below_conduction_band_eV": 0.34}]}}}, "formation_energy_from_the_elements_in_mid_gap": {"about": "The guest comes from its element at 0 K, and any atom that it replaces returns to its own, so no compound limits their chemical potentials. The Fermi level is in the middle of HSE06's gap, and each method has its own lowest charge there. The elements have r²SCAN's structures and magnetic orders in each method, but for weak moments and moves worth under 0.05 eV, and any change that r²SCAN found in a larger supercell is added in each. Unless it's noted otherwise, the r²SCAN and rev-vdW-DF2 values are VASP's, shifted by our DFT code's difference from it on single points in r²SCAN. The HSE06 value comes from the same code and supercells as its levels, with no dispersion forces. The rev-vdW-DF2 value comes from single points in VASP on r²SCAN's structures and spins, at each charge within 0.5 eV of the lowest in r²SCAN. HSE06's and rev-vdW-DF2's formation energies haven't been checked against measurements.", "r²SCAN+rVV10": {"program": "VASP, shifted towards our DFT code", "charge": 0, "energy_eV": -0.58}, "HSE06": {"program": "our DFT code", "charge": 0, "energy_eV": -0.5, "by_charge_with_fermi_level_at_valence_band_top_eV": {"0": -0.5, "−2": 2.46}}, "rev-vdW-DF2": {"program": "VASP, shifted towards our DFT code", "charge": 0, "energy_eV": -0.22}, "agreement": {"on_the_sign": "they agree", "spread_eV": 0.36, "spread_as_percent_of_the_mean_size": 83}}, "explaining_quantities": {"about": "These are for the first supercell, and the charges that came out stable, except those whose energy is only an estimate. Each functional relaxes from the last one's structure, and stops once it's predicted to gain under 8 meV more (16 in r²SCAN, after its first step), so distances may be a few hundredths of an Å off its own minimum, or still the last one's. One k-point can split bonds that should be equal, by as much as 6% for a soft centre in a narrow gap, and so a splitting of that size doesn't show a real distortion. A guest's move off its site may be false too. Orbitals are Kohn–Sham ones at the supercell's one k-point, which misses the band edges, and count from that functional's own valence-band top with no correction for the cell's charge, so they aren't transition levels. The nearest atoms needn't all be bonded.", "host_band_edges_on_r²SCAN+rVV10's_structure_with_the_mean_potentials_aligned": {"r²SCAN+rVV10": {"valence_band_top_eV": 0.0, "conduction_band_bottom_eV": 1.45}, "HSE06": {"valence_band_top_eV": -0.23, "conduction_band_bottom_eV": 1.6}}, "host_static_permittivity_in_r²SCAN_principal_values": [11.1, 76.5, 126.2], "r²SCAN+rVV10": {"moments_and_shares": "within VASP's atomic spheres", "nearest_atoms_of_the_replaced_atom_Å": {"S": [2.47, 2.68, 2.68, 2.84, 2.84]}, "by_charge": {"0": {"nearest_atoms_Å": {"S": [2.48, 2.58, 2.59, 2.64, 2.65]}, "guest_off_its_site_Å": 0.38, "largest_move_of_a_host_atom_Å": 0.39, "the_cell's_moment_μB": 0, "highest_filled_orbital": {"eV": -0.16, "percent_on_the_guest": 0}, "lowest_empty_orbital": {"eV": 1.67, "percent_on_the_guest": 19}}, "-2": {"nearest_atoms_Å": {"S": [2.87, 2.91, 2.92, 2.96, 2.98, 3.07, 3.08]}, "largest_move_of_a_host_atom_Å": 0.22, "the_cell's_moment_μB": 0, "highest_filled_orbital": {"eV": 0.86, "percent_on_the_guest": 39}, "lowest_empty_orbital": {"eV": 1.78, "percent_on_the_guest": 0}}}}, "HSE06": {"moments_and_shares": "Hirshfeld's and Voronoi's, in our DFT code", "nearest_atoms_of_the_replaced_atom_Å": {"S": [2.44, 2.67, 2.67, 2.82, 2.83]}, "by_charge": {"0": {"nearest_atoms_Å": {"S": [2.48, 2.58, 2.59, 2.64, 2.64]}, "guest_off_its_site_Å": 0.39, "largest_move_of_a_host_atom_Å": 0.43, "the_cell's_moment_μB": 0, "highest_filled_orbital": {"eV": -0.21, "percent_on_the_guest": 0}, "lowest_empty_orbital": {"eV": 2.11, "percent_on_the_guest": 10}}, "-2": {"nearest_atoms_Å": {"S": [2.88, 2.94, 2.94, 2.97, 2.99, 3.1, 3.1]}, "guest_off_its_site_Å": 0.47, "largest_move_of_a_host_atom_Å": 0.23, "the_cell's_moment_μB": 0, "highest_filled_orbital": {"eV": 0.86, "percent_on_the_guest": 32}, "lowest_empty_orbital": {"eV": 2.18, "percent_on_the_guest": 1}}}}, "DD-RSH-CAM": {"moments_and_shares": "Hirshfeld's and Voronoi's, in our DFT code", "nearest_atoms_of_the_replaced_atom_Å": {"S": [2.44, 2.67, 2.67, 2.82, 2.83]}, "by_charge": {"0": {"nearest_atoms_Å": {"S": [2.49, 2.59, 2.59, 2.64, 2.65]}, "guest_off_its_site_Å": 0.38, "largest_move_of_a_host_atom_Å": 0.42, "the_cell's_moment_μB": 0, "highest_filled_orbital": {"eV": -0.21, "percent_on_the_guest": 0}, "lowest_empty_orbital": {"eV": 2.09, "percent_on_the_guest": 11}}, "-2": {"nearest_atoms_Å": {"S": [2.88, 2.93, 2.93, 2.96, 2.98, 3.09, 3.09]}, "guest_off_its_site_Å": 0.47, "largest_move_of_a_host_atom_Å": 0.23, "the_cell's_moment_μB": 0, "highest_filled_orbital": {"eV": 0.87, "percent_on_the_guest": 31}, "lowest_empty_orbital": {"eV": 2.17, "percent_on_the_guest": 1}}}}}, "structure": {"host": {"relaxed_in": "r²SCAN+rVV10", "relaxed_by": "our DFT code", "cell": {"a": 11.467, "b": 3.841, "c": 11.223}, "sites": [["Sb", "4c", 0.029, 0.25, 0.1735], ["Sb", "4c", 0.3524, 0.25, 0.9652], ["S", "4c", 0.0497, 0.25, 0.6223], ["S", "4c", 0.2047, 0.25, 0.3092], ["S", "4c", 0.3759, 0.25, 0.561]], "starting_structure": "a calculated one from the Materials Project"}, "defect_in_r²SCAN+rVV10": {"supercell_vectors_Å": [[0.0, 0.0, -11.223], [0.0, -11.467, 0.0], [-11.522, 0.0, 0.0]], "the_16_nearest_atoms_from_the_guest_by_charge_Å": {"0": [["S", -0.01, 2.28, -0.99], ["S", 1.84, -0.98, -1.53], ["S", -1.86, -0.98, -1.5], ["S", 1.79, 0.75, 1.79], ["S", -1.81, 0.75, 1.79], ["S", 1.82, -2.9, 1.24], ["Sb", -1.9, 3.07, 0.84], ["Sb", 1.9, 3.08, 0.85], ["S", -1.99, -2.94, 1.25], ["Sb", 1.89, 1.03, -3.11], ["Sb", -1.95, 1.02, -3.1], ["Sb", 3.8, -0.35, 0.17], ["Sb", -3.82, -0.34, 0.18], ["S", 3.83, 1.91, -0.84], ["S", -0.04, -0.06, -4.37], ["S", -3.87, 1.91, -0.83]], "-2": [["S", 0.0, 2.61, -1.19], ["S", 2.03, -0.4, -2.05], ["S", -2.04, -0.38, -2.05], ["S", -1.99, 1.53, 1.57], ["S", 2.0, 1.54, 1.59], ["S", 1.92, -2.23, 0.88], ["S", -1.96, -2.21, 0.88], ["Sb", 3.83, 0.36, -0.34], ["Sb", -3.83, 0.36, -0.34], ["S", -0.01, -1.36, 3.63], ["Sb", -0.02, -3.36, 2.07], ["Sb", 1.83, 3.66, 0.36], ["Sb", -1.85, 3.66, 0.38], ["Sb", 1.89, 1.61, -3.47], ["Sb", -1.93, 1.61, -3.48], ["Sb", 0.0, 2.44, 3.72]]}}}, "notes": {"on all the methods": ["Charges from 0 to −2 were calculated, in a supercell of 60 atoms whose images lie 11.2 Å apart. There, at one mean-value k-point, away from Γ, VASP relaxed 41 defect structures with PBEsol, and then, with r²SCAN+rVV10, the best at each charge that the defect held. A relaxation stops, often at its first step in the second functional, once it is predicted to gain under 4 meV more in the first or 8 meV in the second (16 after its first step), and that gain is counted. One that runs out of steps may have up to 50 meV left. The size correction (after Kumagai and Oba) uses a static permittivity of 11 to 126 by axis. Of the structures in PBEsol, 12 began from random distortions on the reported site, at charges of 0, −1 and −2. Where PBEsol left other forms near the best there, the lowest few were relaxed in r²SCAN+rVV10 too. Last, four in PBEsol began from the best structure of a nearby charge. That stage found no clearly lower state that is counted. Each of two sites of Sb had its own search through the charges. The numbers here are for the site Sb2, on which the defect costs least in r²SCAN+rVV10, to within 0.05 eV, at a charge of 0.", "No run was made at a positive charge, since the search stops where PBEsol shows no level of the defect's own for more holes, so such a state isn't ruled out.", "The levels on the other site are only for information, and are from r²SCAN+rVV10's energies in the first supercell, counted from HSE06's valence-band top. On Sb1 it costs 0.15 eV more in mid-gap, and has (0/−2) at 1.37 eV.", "Only the nearest neighbours are listed, so longer bonds may be left out.", "An element's sites are numbered in the order in which the structure lists them.", "Every value leaves out spin–orbit coupling, which in r²SCAN+rVV10 narrows the host's gap by 0.06 eV (4%).", "The host was relaxed with its symmetry kept. On a coarser k-mesh that both codes took, VASP's gap with the supercell's PAW files differs from our DFT code's in HSE06 by −0.042 eV (−2.3%), and in DD-RSH-CAM by −0.082 eV (−4.5%). The conduction-band bottom is set by our DFT code's gap, so depths below it from VASP's cells would change by as much against VASP's own.", "DD-RSH-CAM's share of exact exchange comes from the electronic permittivity in r²SCAN, and wasn't made self-consistent. Fitted to the screening in the random-phase approximation on r²SCAN's bands, its inverse range is 1.24 Å⁻¹.", "The search can still miss a lower structure. In 91 settled defects of a random sample, twelve further random starting structures at each charge that they held lowered the least energy at some Fermi level by over 0.1 eV in 11, in r²SCAN's first supercell. The median of those falls was 0.4 eV (17% of the gap), and the largest 1.9 eV. Counting unstable charges too, 27 of 424 states fell by over 0.1 eV. This record's values include no such further random structures.", "To scale any error here, 0.1 eV is 5.5% of this crystal's gap in HSE06. The tests and other runs of ours that the methods' notes cite mostly used earlier builds of the programs."], "on r²SCAN+rVV10": ["Aligned by the mean electrostatic potential, HSE06's valence-band top lies 0.23 eV below r²SCAN+rVV10's, and its conduction-band bottom 0.15 eV above r²SCAN+rVV10's, whose gap is 1.45 eV with the supercell's settings. Unless it is said below, a deep level stays put while those edges move, so its depth changes by that edge's shift.", "With r²SCAN+rVV10, VASP also relaxed the states that are stable or nearly so in a larger supercell, of 120 atoms whose images lie 16.0 Å apart, and corrected them likewise. That changed their energies by +0.01 eV at 0, +0.02 eV at −1 and +0.05 eV at −2. In that cell they and the perfect crystal were last relaxed with four k-points in place of one, which by itself changed their energies by up to 0.01 eV. The results include those changes, while the structures and the relaxation that follows a capture are the first cell's. Any other charge takes the change of the nearest one that was repeated. Counting from the valence-band top, the first cell alone gave (0/−2) at 1.44 eV.", "The level (0/−2) takes more than one electron at once, but there the charge −1 lies 0.09 eV higher, so near that a negative U isn't shown.", "At a charge of −2, it has 7 S at 2.87 to 3.08 Å, where Sb had 5 S at 2.47 to 2.84 Å, and lies 0.4 Å off the site. At a charge of 0, it has 5 S at 2.48 to 2.65 Å, where Sb had 5 S at 2.47 to 2.84 Å, and lies 0.4 Å off the site.", "At a charge of −2 the defect can capture a hole from the valence-band top, which frees 1.37 eV. The atoms then move, by 4.7 amu^½ Å in mass-weighted distance, and give 0.41 eV to phonons, so the emission peaks at 0.96 eV. Of that relaxation, 0.11 eV is the correction for the cell's size, mostly for the ions' polarisation beyond it. The motion and its forces are only those within the cell. By the forces that set off that motion, the phonons' mean energy is 20 meV, and so the Huang–Rhys factor is 21. That makes the band 0.21 eV wide at half its height in the cold, and 0.35 eV at 300 K. The two states' parabolas cross 0.57 eV up, which is the classical barrier to capture without light. Any error in HSE06's gap passes into these energies. This capture is at the level (−1/−2), 1.37 eV above the valence-band top and 0.46 eV below the conduction-band bottom. That isn't among the levels above, since the state at a charge of −1 misses being stable by 0.09 eV where it comes nearest. In that state, with one unpaired electron and 44% of the atoms' spin on one In, it has 5 S at 2.65 to 2.83 Å, where Sb had 5 S at 2.47 to 2.84 Å. Stiff modes rule the phonons' mean energy, so the Huang–Rhys factor is a lower bound. In our tests of an earlier version of this method in GaN, emission peaks were 0.15 to 0.9 eV too low, or 4 to 26% of its gap.", "With the Fermi level less than 0.06 eV below the conduction-band bottom its energy is below zero, so it would form until it had pushed the Fermi level back.", "The chemical potentials rest on energies at 0 K in r²SCAN+rVV10, by our DFT code, of the elements, the host and any competing phases, each relaxed within its symmetry and searched for lower magnetic states in small cells. Those phases were picked from lists of known and predicted crystals by earlier calculations and learned potentials' estimates, so one may have been missed. Unmeasured cells that seem to be only the host with a little of the guest weren't counted.", "The formation energy depends only on the difference between the two chemical potentials, and other pairs may give the same."], "on HSE06": ["Our DFT code then relaxed the perfect cell and four of the defect's structures in HSE06, on the same lattice but without dispersion forces. The perfect cell's atoms moved by up to 0.03 Å, which gained 0.14 eV, and the defect's structures were given the same moves beforehand. The valence-band top and the gap of 1.84 eV are HSE06's by our DFT code for the crystal's own cell, whose atoms were relaxed likewise, but on a k-mesh and with its symmetry kept. That widened the gap by 0.01 eV.", "At each structure's end our DFT code searched for a lower electronic state, with the net spin free. The atoms were held in that search, so it can miss a state that is lower only once they have moved. For the states that count it found none more than 0.03 eV lower.", "With r²SCAN+rVV10, VASP also relaxed the states that are stable or nearly so in a larger supercell, of 120 atoms whose images lie 16.0 Å apart, and corrected them likewise. That changed their energies by +0.01 eV at 0, +0.02 eV at −1 and +0.05 eV at −2. In that cell they and the perfect crystal were last relaxed with four k-points in place of one, which by itself changed their energies by up to 0.01 eV. HSE06 wasn't run in that cell, and its energies at those charges are given the same changes. Any other charge takes the change of the nearest one that was repeated.", "As the Fermi level rises through the gap, the defect's charge goes from 0 to −2. (0/−2) lies 1.48 eV above the valence-band top and 0.35 eV below the conduction-band bottom. It takes more than one electron at once (negative U), and there the charge −1 lies 0.12 eV higher. No positive state was found to be stable in the gap.", "Counting from the valence-band top, the study from r²SCAN+rVV10's energies, in HSE06's gap of 1.83 eV on r²SCAN's structure, has (0/−2) at 1.46 eV.", "At a charge of −2, it has 7 S at 2.88 to 3.10 Å, where Sb had 5 S at 2.43 to 2.83 Å, and lies 0.5 Å off the site. At a charge of 0, it has 5 S at 2.48 to 2.64 Å, where Sb had 5 S at 2.43 to 2.83 Å, and lies 0.4 Å off the site.", "The defect's own relaxation in HSE06 gained 0.02 eV at 0, 0.22 eV at −1 and 0.03 eV at −2.", "The following capture's numbers are only for information, and aren't settled, since one of its two states isn't counted as stable. At a charge of −2 the defect can capture a hole from the valence-band top, which frees 1.36 eV. The atoms then move, by 5.2 amu^½ Å in mass-weighted distance, and give 0.50 eV to phonons, so the emission peaks at 0.86 eV. Of that relaxation, 0.12 eV is the correction for the cell's size, mostly for the ions' polarisation beyond it. The motion and its forces are only those within the cell. By the forces that set off that motion, the phonons' mean energy is 20 meV, and so the Huang–Rhys factor is 25. That makes the band 0.24 eV wide at half its height in the cold, and 0.39 eV at 300 K. The two states' parabolas cross 0.37 eV up, which is the classical barrier to capture without light. Any error in HSE06's gap passes into these energies. This capture is at the level (−1/−2), 1.36 eV above the valence-band top and 0.48 eV below the conduction-band bottom. That isn't among the levels above, since the state at a charge of −1 misses being stable by 0.12 eV where it comes nearest. In that state, with one unpaired electron and 37% of the atoms' spin on one In, it has 5 S at 2.63 to 2.80 Å, where Sb had 5 S at 2.43 to 2.83 Å."], "on DD-RSH-CAM": ["Our DFT code then relaxed the perfect cell and four of the defect's structures in DD-RSH-CAM, on the same lattice but without dispersion forces. The perfect cell's atoms moved by up to 0.03 Å, which gained 0.10 eV, and the defect's structures were given the same moves beforehand. The valence-band top and the gap of 1.81 eV are DD-RSH-CAM's by our DFT code for the crystal's own cell, whose atoms were relaxed likewise, but on a k-mesh and with its symmetry kept. That widened the gap by 0.01 eV. DD-RSH-CAM's share of exact exchange falls from 100% at short range to 9% at long range, which is the inverse of the crystal's electronic permittivity, and is half way between at 0.4 Å.", "At each structure's end our DFT code searched for a lower electronic state, with the net spin free. The atoms were held in that search, so it can miss a state that is lower only once they have moved. For the states that count it found none more than 0.03 eV lower.", "With r²SCAN+rVV10, VASP also relaxed the states that are stable or nearly so in a larger supercell, of 120 atoms whose images lie 16.0 Å apart, and corrected them likewise. That changed their energies by +0.01 eV at 0, +0.02 eV at −1 and +0.05 eV at −2. In that cell they and the perfect crystal were last relaxed with four k-points in place of one, which by itself changed their energies by up to 0.01 eV. DD-RSH-CAM wasn't run in that cell, and its energies at those charges are given the same changes. Any other charge takes the change of the nearest one that was repeated.", "As the Fermi level rises through the gap, the defect's charge goes from 0 to −2. (0/−2) lies 1.47 eV above the valence-band top and 0.34 eV below the conduction-band bottom. It takes more than one electron at once (negative U), and there the charge −1 lies 0.12 eV higher. No positive state was found to be stable in the gap.", "Counting from the valence-band top, the study from r²SCAN+rVV10's energies, in HSE06's gap of 1.8 eV, has (0/−2) at 1.46 eV. That puts (0/−2) 0.37 eV below HSE06's conduction-band bottom.", "At a charge of −2, it has 7 S at 2.88 to 3.09 Å, where Sb had 5 S at 2.44 to 2.83 Å, and lies 0.5 Å off the site. At a charge of 0, it has 5 S at 2.49 to 2.65 Å, where Sb had 5 S at 2.44 to 2.83 Å, and lies 0.4 Å off the site.", "The defect's own relaxation in DD-RSH-CAM gained 0.02 eV at 0, 0.20 eV at −1 and 0.02 eV at −2.", "The following capture's numbers are only for information, and aren't settled, since one of its two states isn't counted as stable. At a charge of −2 the defect can capture a hole from the valence-band top, which frees 1.35 eV. The atoms then move, by 5.0 amu^½ Å in mass-weighted distance, and give 0.46 eV to phonons, so the emission peaks at 0.90 eV. Of that relaxation, 0.11 eV is the correction for the cell's size, mostly for the ions' polarisation beyond it. The motion and its forces are only those within the cell. By the forces that set off that motion, the phonons' mean energy is 20 meV, and so the Huang–Rhys factor is 23. That makes the band 0.22 eV wide at half its height in the cold, and 0.37 eV at 300 K. The two states' parabolas cross 0.44 eV up, which is the classical barrier to capture without light. Any error in DD-RSH-CAM's gap passes into these energies. This capture is at the level (−1/−2), 1.35 eV above the valence-band top and 0.46 eV below the conduction-band bottom. That isn't among the levels above, since the state at a charge of −1 misses being stable by 0.12 eV where it comes nearest. In that state, with one unpaired electron and 35% of the atoms' spin on one In, it has 5 S at 2.63 to 2.80 Å, where Sb had 5 S at 2.44 to 2.83 Å."]}, "run_times": ["HSE06 single point, with a search for lower states, in our DFT code, 2 runs (60 atoms): 132 to 189 s each on 8 vCPUs (AMD EPYC).", "HSE06 relaxation, with a search for lower states, in our DFT code (60 atoms): 11 s on one H100.", "HSE06 band edges of the host in our DFT code, 2 runs (20 atoms): 21 to 49 s each on 16 vCPUs (AMD EPYC, Intel Xeon).", "HSE06 relaxation of the host's own cell in our DFT code (20 atoms): 162 s on 8 vCPUs (Intel Xeon).", "HSE06 relaxation, with a search for lower states, in our DFT code, 4 runs (60 atoms): 196 to 475 s each on 8 vCPUs (AMD EPYC, Intel Xeon).", "DD-RSH-CAM single point, with a search for lower states, in our DFT code, 2 runs (60 atoms): 189 to 347 s each on 8 vCPUs (AMD EPYC, Intel Xeon).", "DD-RSH-CAM relaxation, with a search for lower states, in our DFT code, 5 runs (60 atoms): 157 to 860 s each on 8 vCPUs (AMD EPYC).", "DD-RSH-CAM band edges of the host in our DFT code, 2 runs (20 atoms): 25 to 55 s each on 16 vCPUs (AMD EPYC, Intel Xeon).", "DD-RSH-CAM relaxation of the host's own cell in our DFT code (20 atoms): 129 s on 8 vCPUs (AMD EPYC).", "HSE06 single point of a reference in our DFT code, 2 runs (1 to 2 atoms): 15 to 18 s each on 8 vCPUs (AMD EPYC).", "r²SCAN+rVV10 single point, with a search for lower states, in our DFT code, 3 runs (60 atoms): 33 to 37 s each on 8 vCPUs (AMD EPYC).", "r²SCAN+rVV10 single point of a reference in our DFT code, 2 runs (1 to 2 atoms): 3 to 5 s each on 8 vCPUs (AMD EPYC, Intel Xeon).", "G₀W₀ of the host in our DFT code (20 atoms): 157 s on 16 vCPUs (Intel Xeon).", "G₀W₀ of a doped supercell in our DFT code, 2 runs (60 atoms): 67 to 132 s each on 16 vCPUs (AMD EPYC, Intel Xeon)."]}